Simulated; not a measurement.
{"formula": "NaIn(TeO3)2", "space_group": "Pbca", "property": "relaxed structure and ground state", "method": {"name": "vdW-DF3-opt2", "program": "VASP 6.6.1", "in_general": "The crystal is relaxed with density functional theory in VASP, a plane-wave PAW code, using vdW-DF3-opt2, a nonlocal van der Waals functional, with spin. DFT starts from a learned potential's guess (PET-MAD or PET-OMat) where that lies near the starting structure, and from the starting structure too where the guess goes far. A few collinear magnetic orders are tried wherever a moment survives, and the relaxation keeps the starting symmetry unless such an order lowers it. All this is at 0 K, for perfectly ordered crystals, without zero-point energy, spin–orbit coupling or a Hubbard U. VASP gives the energies, forces and stresses, and our own optimiser moves the atoms and the cell, with the stress corrected for the finite cutoff."}, "structure": {"cell": {"a": 8.141, "b": 13.677, "c": 10.75}, "sites": [["Na", "8c", 0.1104, 0.1386, 0.2659], ["In", "8c", 0.2088, 0.0143, 0.0024], ["Te", "8c", 0.0374, 0.0853, 0.7211], ["Te", "8c", 0.1485, 0.7454, 0.0156], ["O", "8c", 0.0017, 0.5135, 0.6269], ["O", "8c", 0.0919, 0.7325, 0.6829], ["O", "8c", 0.1023, 0.5328, 0.136], ["O", "8c", 0.1559, 0.1693, 0.0479], ["O", "8c", 0.1874, 0.5624, 0.8294], ["O", "8c", 0.2311, 0.1384, 0.4751]], "relaxed_in": "vdW-DF3-opt2", "starting_structure": "a measured one from the Crystallography Open Database", "before_relaxation": {"space_group": "Pbca", "cell": {"a": 8.265, "b": 13.568, "c": 10.673}, "sites": [["Na", "8c", 0.1225, 0.145, 0.2648], ["In", "8c", 0.2052, 0.013, 0.0023], ["Te", "8c", 0.0307, 0.0799, 0.7187], ["Te", "8c", 0.1513, 0.7446, 0.0192], ["O", "8c", 0.0008, 0.5136, 0.6263], ["O", "8c", 0.1062, 0.7336, 0.6857], ["O", "8c", 0.1076, 0.533, 0.1338], ["O", "8c", 0.1596, 0.1678, 0.0417], ["O", "8c", 0.1824, 0.5548, 0.8313], ["O", "8c", 0.2391, 0.139, 0.4761]]}}, "values": {"volume_Å3_per_atom": 14.96, "density_g_per_cm3": 5.43, "formation_energy_eV_per_atom": -1.451, "band_gap_eV": 2.95, "least_direct_gap_eV": 2.95, "magnetic_order": "none"}, "measured": ["Measured at 298 K: a = 8.265 Å, b = 13.568 Å and c = 10.673 Å (Bae et al., Inorganic Chemistry, 2014; COD 4341254). The relaxed volume is the same. In the measured cell, the relaxed fractional coordinates put every atom within 0.14 Å of its measured place."], "notes_on_the_results": {"notes": ["Relaxed NaIn(TeO₃)₂: space group Pbca, 80 atoms in the primitive cell, 14.96 Å³ per atom, 5.43 g/cm³", "Neighbours: Na has 8 O at 2.41 to 3.13 Å. In has 6 O at 2.12 to 2.22 Å [InO₆ octahedron, angles 76 to 105°]. Te1 and Te2 have 3 O at 1.88 to 1.93 Å [TeO₃ trigonal pyramid]. O1 has 1 Te at 1.93 Å, 2 In at 2.19 and 2.21 Å and 1 Na at 2.71 Å. O2 has 1 Te at 1.88 Å and 2 Na at 2.47 and 3.13 Å. O3 has 1 Te at 1.93 Å, 1 In at 2.12 Å (Te–O–In 115°) and 2 Na at 2.49 and 3.08 Å. O4 and O6 have 1 Te at 1.92 to 1.93 Å, 1 In at 2.16 to 2.22 Å and 1 Na at 2.41 to 2.45 Å. O5 has 1 Te at 1.93 Å, 1 In at 2.15 Å (Te–O–In 132°) and 1 Na at 2.90 Å. The shortest Na–Te distance is 3.29 Å, Na–In 3.40 Å and In–In 3.42 Å.", "Formation energy: −1.451 eV per atom, from bcc Na (space group Im-3m), tetragonal In (space group I4/mmm), trigonal Te (space group P3_121) and O₂ molecules.", "Magnetism: no moments survive from a start with parallel spins.", "Band gap (vdW-DF3-opt2): 2.95 eV, direct, at Γ."]}, "run_times": {"this_calculation": ["The learned potential PET-MAD, first guess at the structure, which DFT may not use (80 atoms): 17 s on 4 vCPUs (AMD EPYC).", "VASP, vdW-DF3-opt2 single point, 2 runs (80 atoms): 21 min (8 k-points, spin-polarised, light settings) and 32 min (24 k-points) on 32 vCPUs.", "The learned potential PET-OMat, finite-difference Hessian to precondition DFT's relaxation (80 atoms): 29 s on 4 vCPUs (AMD EPYC).", "VASP, vdW-DF3-opt2 relaxation (80 atoms, 8 k-points, 4 steps): 34 min on 32 vCPUs (AMD EPYC).", "VASP, vdW-DF3-opt2 single point with band energies (80 atoms, 12 k-points, bands at 57 k-points): 2.5 h on 32 vCPUs (AMD EPYC).", "Together these used 127 vCPU-hours."]}}